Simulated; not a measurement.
{"material": "Mn₃PtN on SiGe(001)", "family": "metallic compounds on silicon and germanium", "design": {"semiconductor": "SiGe", "face": "(001)", "contact": "Mn3PtN"}, "method": "Our DFT code. The contact is strained by up to 7% to fit the semiconductor's face, in up to eight orientations. For each, the learned potential PET-MAD searches where the two crystals end and how their outer atoms lie. Cells are ranked by its interface energy plus its energy for straining 1 nm of the contact. The lowest four, of those within 0.4 J/m² of the lowest, are relaxed in r²SCAN with PAW at 480 eV. Each alternates semiconductor and contact, with no vacuum and two interfaces, which are searched separately. Unless the face is polar, its barrier is the mean of the two. The electrostatic potential in the semiconductor's middle places the bulk's HSE06 band edges against r²SCAN's Fermi level, and the result is the mean over the cells. A cell's k-mesh is shifted to leave out the zone's centre and its other high-symmetry points, so that r²SCAN's narrow gap holds the Fermi level back less. VASP supplied the edges' small steps from the k-mesh to the true extrema, and the valence edge's rise by spin–orbit coupling.", "check_against_measurements": {"summary": "This method failed its comparison with measurements on such contacts. Against published barriers of 12 compound contacts on Si and Ge, half of them sputtered nitrides and most with one reading, it was 0.30 eV off (root mean square). The difference between two contacts was 0.36 eV off, which is worse than the 0.26 eV of predicting none, and had the right sign in only 7 of 18 pairs that differ by 0.2 eV or more. Three of the nitrides, including the worst miss, had an amorphous layer at the interface, which the calculation lacks, but it fails without them too. SiGe and interface energies are unchecked. So these values are this method's, and aren't known to be a real contact's.", "properties": {}}, "no_result": "2 of its 2 cells gave no result, as their electrons didn't reach self-consistency, their distances or energies were impossible, or their runs were lost.", "run_times": ["structure search with the learned potential PET-MAD, 2 runs (140 to 166 atoms): 1,016 to 1,483 s each on 16 vCPUs (AMD EPYC)."]}